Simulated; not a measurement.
{"formula": "Ca2GdOsO6", "space_group": "C2/m", "property": "band gap", "method": {"name": "HSE06, without phonons or spin–orbit coupling", "program": "dft", "known_error": "In our one test on a magnet of a 4d or 5d metal HSE06's gap was about 2 eV wider than the measured one, and in 44 magnetic insulators of 3d metals it missed by 0.7 eV on average."}, "notes": ["Whether the gap is direct is judged in the zone of the magnetic cell, which is twice as large as the crystal's primitive cell and folds its bands.", "Spin–orbit coupling, which is left out, may change this gap.", "The remaining notes are on the crystal's structure and ground state.", "The magnetic orders were compared without spin–orbit coupling, which is strong on Os, and can change which is lowest.", "r²SCAN can choose the wrong magnetic order, or give one to a crystal that really has none."], "structure": {"cell": {"a": 9.721, "b": 5.757, "c": 5.71, "beta": 123.79}, "sites": [["Ca", "4i", 0.2463, 0, 0.717], ["Gd", "2a", 0, 0, 0], ["Os", "2d", 0, 0.5, 0.5], ["O", "4i", 0.2738, 0, 0.1528], ["O", "8j", 0.0683, 0.2625, 0.3387]], "relaxed_in": "r²SCAN", "starting_structure": "a calculated one from the Open Quantum Materials Database"}, "values": {"band_gap_eV": 2.28, "gap_type": "indirect", "least_direct_gap_eV": 2.47, "band_gap_with_spin_orbit_eV": null}, "ground_state": {"method": "r²SCAN", "program": "dft", "energy_above_hull_meV_per_atom": 47, "band_gap_eV": 1.06, "band_gap_with_spin_orbit_eV": 0.92, "magnetic_order": "antiferromagnetic"}, "notes_on_the_results": {"notes": ["HSE06 with spin–orbit coupling isn't set up here for magnets. The change that the coupling makes in r²SCAN would leave a gap of 2.14 eV, but what it does to this partly filled shell there needn't hold in HSE06.", "The remaining notes are on the crystal's structure and ground state.", "The crystal's relaxation began in space group P-1 with 10 atoms in the primitive cell, and ended within 0.03 Å of the higher symmetry of space group C2/m."]}, "run_times": {"this_property": ["HSE06 single point with band energies (20 atoms, 24 k-points, bands at 5 k-points, spin-polarised): 32 s on 16 vCPUs (Intel Xeon)."]}}